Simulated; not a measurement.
{"formula": "Sc2CoNiAl4", "space_group": "Amm2", "property": "Bader charges", "method": {"name": "r²SCAN, with Bader's analysis of the density", "program": "our DFT code", "known_error": "In our tests on over 100 crystals, our DFT code's and VASP's mean charges of an element differed by 0.01 e in the median, and by about 0.3 e at most, in perchlorates, where our DFT code's match a calculation with all the electrons."}, "notes": ["Sites are numbered by element in the order of the structure's list, and are given only where an element's atoms differ by 0.05 e or more.", "A Bader charge is not an oxidation state: in a salt it's usually smaller, and in an alloy it also counts how the atoms share the space.", "Our own script averages the atoms' charges, and gives any maximum of the density on a bond between two like atoms of a non-metal or metalloid to those atoms.", "Electrons between the atoms, as in an electride, count as an atom's unless the density has a maximum there.", "The remaining notes are on the crystal's structure and ground state.", "r²SCAN puts the magnetic metals Cr, Fe and Co too low in energy beside many of their compounds, so one that has been made can seem unstable, most of all where that element is among its competing phases."], "values": {"mean_charges_e": {"Sc": 1.53, "Co": -3.54, "Ni": -3.26, "Al": 0.94}, "charges_of_unlike_sites_e": {"Al1": 0.96, "Al2": 0.91}, "mean_basin_volumes_Å3": {"Sc": 11.5, "Co": 27.8, "Ni": 26.6, "Al": 12.2}}, "structure": {"cell": {"a": 6.733, "b": 3.969, "c": 9.426}, "sites": [["Sc", "2a", 0, 0, 0], ["Sc", "2b", 0.5, 0, 0.1298], ["Co", "2a", 0, 0, 0.2746], ["Ni", "2b", 0.5, 0, 0.8524], ["Al", "4c", 0.1965, 0, 0.7144], ["Al", "4c", 0.3015, 0, 0.414]], "relaxed_in": "r²SCAN", "starting_structure": "a calculated one from the Open Quantum Materials Database"}, "ground_state": {"method": "r²SCAN", "program": "our DFT code", "energy_above_hull_meV_per_atom": 12, "magnetic_order": "none"}, "run_times": {"this_property": ["Our DFT code, r²SCAN single point with Bader charges (8 atoms, 800 k-points): 51 s on 4 vCPUs (AMD EPYC)."]}}